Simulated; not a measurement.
{"formula": "Ta2Ga3", "space_group": "C2/m", "property": "plasma frequency and Fermi velocity", "method": {"name": "r²SCAN", "program": "The DFT code and BoltzTraP2 26.3.1", "known_error": "In our tests on 28 metals, its plasma frequencies missed the measured ones by 13% in the median and were mostly too high, most of all in the magnets Fe and FeSn, at 1.7 and 2.6 times the measured."}, "notes": ["BoltzTraP2 interpolated the bands from 700 irreducible k-points. The sums over the Fermi surface are at 300 K, without spin–orbit coupling. The plasma frequency is Drude's, unscreened. All electrons are taken to have one mean free path λ, which isn't calculated. Correlations that make electrons heavier are left out."], "structure": {"cell": {"a": 9.346, "b": 3.642, "c": 6.386, "beta": 131.55}, "sites": [["Ta", "4i", 0.409, 0, 0.6255], ["Ga", "2a", 0, 0, 0], ["Ga", "4i", 0.1983, 0, 0.7935]], "relaxed_in": "r²SCAN", "starting_structure": "a calculated one from the Alexandria database"}, "values": {"plasma_frequency_eV": 4.27, "rms_fermi_velocity_1e5_m_per_s": 5.52, "resistivity_times_mean_free_path_1e-16_ohm_m2": 15.8, "lowest_plasma_frequency_eV": 3.44, "highest_plasma_frequency_eV": 4.77, "resistivity_times_mean_free_path_along_best_axis_1e-16_ohm_m2": 12.7, "resistivity_times_mean_free_path_along_worst_axis_1e-16_ohm_m2": 22.3}, "ground_state": {"method": "r²SCAN", "program": "dft", "energy_above_hull_meV_per_atom": 98, "magnetic_order": "none"}, "notes_on_the_results": {"notes": ["The plasma frequency is 4.77 eV at 3° from a, 4.50 along b and 3.44 at 3° from the normal to the ab plane, with a root mean square of 4.27. On their own k-mesh, these sums have 0.37 states per eV and atom at the Fermi level.", "The resistivity times λ is 12.7 × 10⁻¹⁶ Ω m² along a, 15.1 along b and 22.3 normal to the ab plane, with a harmonic mean of 15.8."]}, "run_times": {"this_property": ["r²SCAN single point with band energies, 2 runs (5 atoms, 576 k-points): 20 s (bands at 320 k-points) and 26 s (bands at 295 k-points) on 4 vCPUs (Intel Xeon).", "r²SCAN single point with band energies (5 atoms, 576 k-points, bands at 700 k-points): 5 s on 16 vCPUs (AMD EPYC).", "BoltzTraP2, band interpolation and Boltzmann transport, 2 runs (5 atoms, 4 bands): 9 s (295 irreducible k-points) and 9 s (700 irreducible k-points) on 4 vCPUs (Intel Xeon).", "Together these used 5.6 vCPU-minutes."]}}